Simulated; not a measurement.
{"formula": "Nb3Sn", "space_group": "Pm-3n", "property": "relaxed structure and ground state", "method": {"name": "revPBE", "program": "dft", "in_general": "The crystal is relaxed with density functional theory in a plane-wave PAW code, using revPBE, a GGA functional, with spin. DFT starts from a learned potential's guess (PET-MAD or PET-OMat) where that lies near the starting structure, and from the starting structure too where the guess goes far. A few collinear magnetic orders are tried wherever a moment survives, and the relaxation keeps the starting symmetry unless such an order lowers it. All this is at 0 K, for perfectly ordered crystals, without zero-point energy, spin–orbit coupling, a Hubbard U or long-range dispersion forces."}, "values": {"volume_Å3_per_atom": 19.05, "density_g_per_cm3": 8.66, "formation_energy_eV_per_atom": -0.156, "band_gap_eV": 0.0, "magnetic_order": "none"}, "structure": {"cell": {"a": 5.341}, "sites": [["Nb", "6c", 0.25, 0, 0.5], ["Sn", "2a", 0, 0, 0]], "relaxed_in": "revPBE", "starting_structure": "a measured one from the Crystallography Open Database", "before_relaxation": {"space_group": "Pm-3n", "cell": {"a": 5.289}, "sites": [["Nb", "6c", 0.25, 0, 0.5], ["Sn", "2a", 0, 0, 0]]}}, "measured": ["Measured at an unlisted temperature: a = 5.289 Å (Transactions of the Metallurgical Society of AIME 230, 1494, 1964; COD 1523423). The relaxed volume is 3.0% larger."], "notes_on_the_results": {"notes": ["Relaxed Nb₃Sn: space group Pm-3n, 8 atoms in the primitive cell, 19.05 Å³ per atom, 8.66 g/cm³", "Neighbours: Nb has 10 Nb (2 at 2.67 and 8 at 3.27 Å) and 4 Sn at 2.99 Å. Sn has 12 Nb at 2.99 Å [icosahedron].", "Formation energy: −0.156 eV per atom, from bcc Nb (space group Im-3m) and grey Sn (space group Fd-3m).", "Magnetism: no moments. No lower state came from starting with parallel or opposed spins.", "Band gap (revPBE): none, so it is a metal. The density of states at the Fermi level, averaged over about 0.1 eV, is 1.93 per eV per atom."]}, "run_times": {"this_calculation": ["The learned potential PET-MAD, first guess at the structure, which DFT may not use (8 atoms): 15 s on 4 vCPUs (AMD EPYC).", "revPBE single point, 11 runs: from 3 s (8 atoms, 9×9×9 k-mesh) to 85 s (16 atoms, 128 k-points, spin-polarised, light settings) on 4 vCPUs, summing to 4.1 min.", "revPBE relaxation (8 atoms, 256 k-points, 5 steps): 8 s on 4 vCPUs (AMD EPYC).", "revPBE single point with band energies, 2 runs (8 atoms, 500 k-points, bands at 68 k-points): 5 to 13 s each on 4 vCPUs.", "Together these used 19 vCPU-minutes."]}}